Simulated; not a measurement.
{"formula": "NbIrSi", "space_group": "Pnma", "property": "optical response and colour of a metal", "method": {"name": "r²SCAN", "program": "dft", "known_error": "In our tests on 21 metals, its reflectance near 633 nm missed the measured one by 4 percentage points in the median, but by 19 to 28 in copper, TiN and AuAl₂, and in an earlier test by 38 in VN."}, "notes": ["The spectrum is that of independent particles, without local fields or spin–orbit coupling. The free electrons' damping isn't calculated, but taken as 0.1 eV. The transitions between bands are smeared by 0.1 eV, and their lifetimes, which would smooth peaks and dips, are left out.", "A reflectance is a flat surface's at normal incidence, and the colour is that of its mirror reflection in daylight. They and ε are means over polarisations. The film is free-standing and has that mean ε, and the sunlight is AM1.5G. The sphere is far smaller than the wavelength, and a value for a range is a mean over photon energy.", "The lowest plasmon is taken as the first energy at which ε₁ rises through zero with an ε₂ under 2, or under 5 if that zero is sharp. The strongest peak of energy loss can lie far higher. Over 8 eV ε₁ often grazes zero, so the plasmon can be many eV wide, and another zero could have counted. Its energy hasn't been tested against measurement."], "structure": {"cell": {"a": 6.436, "b": 3.788, "c": 7.282}, "sites": [["Nb", "4c", 0.0237, 0.25, 0.1719], ["Ir", "4c", 0.1453, 0.25, 0.564], ["Si", "4c", 0.2703, 0.25, 0.8757]], "relaxed_in": "r²SCAN", "starting_structure": "a measured one from the Crystallography Open Database"}, "values": {"unscreened_plasma_energy_of_free_electrons_eV": 1.87, "least_unscreened_plasma_energy_over_polarisations_eV": 1.65, "polarisation_of_plasmon_and_onset": "along b", "lowest_plasmon_eV": 23.0, "interband_onset_eV": null, "reflectance_percent": {"450 nm": 52, "550 nm": 54, "633 nm": 55, "650 nm": 56}, "permittivity_at_633_nm": {"ε1": 9.8, "ε2": 28}, "interband_ε2": {"0.5 eV": 34, "0.75 eV": 30, "1 eV": 29, "1.25 eV": 26, "1.5 eV": 30, "2 eV": 27, "3 eV": 19, "5 eV": 11}, "colour_CIELAB": {"L*": 79, "a*": 0, "b*": 2, "C*": 2}, "sunlight_absorbed_by_an_opaque_piece_percent": 45, "daylight_through_a_10_nm_film_percent": 17, "width_of_hyperbolic_range_eV": 0.0, "absorption_of_a_small_sphere_in_water_um2_per_um3": {"400 to 700 nm": 10, "700 to 1350 nm": 3.0}, "mean_interband_ε2_from_800_to_2500_nm": 30}, "ground_state": {"method": "r²SCAN", "program": "dft", "energy_above_hull_meV_per_atom": 0, "magnetic_order": "none"}, "notes_on_the_results": {"notes": ["The free electrons' plasma energy is 1.87 eV (1.8 along a, 2.1 along b and 1.6 along c). The plasmon is given for light polarised along b, where the crystal conducts best. That polarisation's ε₁ first rises through zero at 0.21 eV, but with an ε₂ of 82 that is too damped to count as a plasmon. The lowest zero that is sharp, or has little loss, is the plasmon at 23.00 eV.", "Up to 8 eV, the mean ε₂ of the transitions between bands has a local peak of 32 at 1.6 eV. For light polarised along b, the ε₂ of the transitions between bands is already over 1 at 0.3 eV, the lowest energy that is looked at, so no onset is given. A clear window, in which it stays under 1 just above the plasmon, is looked for only where the plasmon lies under 5 eV.", "At 633 nm, depending on the polarisation, it reflects 54% along a, 55% along b and 57% along c, a contrast of 3 points.", "The absorption of a small sphere of it in water has no strong, clear peak between 0.5 and 5 eV, but rises to 40 μm² per μm³ by 5 eV. The sphere's plasmon needs ε₁ near −3.5 and a small ε₂.", "From 3.51 eV to 5.25 eV, ε₁ is negative for one polarisation and positive for another, and that is the widest of several such stretches. But to count as hyperbolic it has to be larger in size than ε₂ in both, and no such range is 0.05 eV wide. Within that stretch it comes nearest at 4.20 eV, where ε is 1.6 + 10i along a, 2.5 + 10i along b and −3.0 + 12i along c."]}, "run_times": {"this_property": ["r²SCAN single point with independent-particle optics (12 atoms, 320 k-points, 95 empty bands): 23 min on 4 vCPUs (AMD EPYC)."]}}